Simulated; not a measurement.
{"formula": "Zr8C2N", "space_group": "C2/m", "property": "plasma frequency and Fermi velocity", "method": {"name": "r²SCAN", "program": "The DFT code and BoltzTraP2 26.3.1", "known_error": "In our tests on 28 metals, its plasma frequencies missed the measured ones by 13% in the median and were mostly too high, most of all in the magnets Fe and FeSn, at 1.7 and 2.6 times the measured."}, "notes": ["BoltzTraP2 interpolated the bands from 788 irreducible k-points. The sums over the Fermi surface are at 300 K, without spin–orbit coupling. The plasma frequency is Drude's, unscreened. All electrons are taken to have one mean free path λ, which isn't calculated. Correlations that make electrons heavier are left out."], "values": {"plasma_frequency_eV": 2.55, "rms_fermi_velocity_1e5_m_per_s": 2.75, "resistivity_times_mean_free_path_1e-16_ohm_m2": 22.3, "lowest_plasma_frequency_eV": 2.25, "highest_plasma_frequency_eV": 2.94, "resistivity_times_mean_free_path_along_best_axis_1e-16_ohm_m2": 17.7, "resistivity_times_mean_free_path_along_worst_axis_1e-16_ohm_m2": 26.2}, "structure": {"cell": {"a": 10.449, "b": 7.726, "c": 4.971, "beta": 90.72}, "sites": [["Zr", "4i", 0.1755, 0, 0.7437], ["Zr", "4i", 0.3924, 0, 0.2483], ["Zr", "8j", 0.1025, 0.2082, 0.2404], ["C", "4i", 0.3887, 0, 0.7458], ["N", "2a", 0, 0, 0]], "relaxed_in": "r²SCAN", "starting_structure": "a calculated one from the Alexandria database"}, "ground_state": {"method": "r²SCAN", "program": "dft", "energy_above_hull_meV_per_atom": 102, "magnetic_order": "none"}, "notes_on_the_results": {"notes": ["The plasma frequency is 2.94 eV normal to the ab plane, 2.39 along a and 2.25 along b, with a root mean square of 2.55. On their own k-mesh, these sums have 0.60 states per eV and atom at the Fermi level.", "The resistivity times λ is 17.7 × 10⁻¹⁶ Ω m² along c, 25.1 along a and 26.2 along b, with a harmonic mean of 22.3."]}, "run_times": {"this_property": ["r²SCAN single point with band energies, 5 runs (11 atoms, 240 k-points): from 11 s (bands at 109 k-points) to 25 s (bands at 788 k-points) on 16 vCPUs (AMD EPYC), summing to 92 s.", "BoltzTraP2, band interpolation and Boltzmann transport, 3 runs (11 atoms, 8 bands): from 4 s (109 irreducible k-points) to 5 s (306 irreducible k-points) on 4 vCPUs, summing to 13 s.", "Together these used 25 vCPU-minutes."]}}